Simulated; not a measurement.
{"formula": "Rb2Pt3US6", "space_group": "Fmmm", "property": "magnetic ground state among collinear orders", "method": {"name": "r²SCAN", "program": "dft", "known_error": "On compounds of Ce, Yb and the actinides in our tests, it told rightly whether a magnet has a net moment or is an antiferromagnet in 29 of 41, and gave moments to 30 of 43 that have no magnetic order."}, "notes": ["The moments are spins alone, and a site's is that within a sphere whose radius is about 0.4 of its atom's shortest bond.", "The values with spin–orbit coupling rest on a further run, with no atom moved and the spins started along c. All the others leave it out.", "A partly filled 5f shell has several states in r²SCAN, and a calculation can end in one that is up to 0.1 eV per atom above the lowest, with another gap and another ranking of the magnetic orders.", "The moments on uranium are the spins alone, without the orbital moment, which opposes the spin and is usually as large or larger. The real moments on uranium, and their order, may be quite different, or they may vanish.", "r²SCAN puts the filled 5f levels of uranium too high and the empty ones too low, so the real gap may be much wider than r²SCAN's."], "caution": "Some of these results are doubtful; see the notes after them.", "structure": {"cell": {"a": 9.819, "b": 14.603, "c": 17.011}, "sites": [["Rb", "8f", 0.25, 0.25, 0.25], ["Rb", "8h", 0, 0.1868, 0], ["Pt", "8g", 0.3265, 0, 0], ["Pt", "16n", 0.1633, 0, 0.1609], ["U", "8i", 0, 0, 0.3333], ["S", "16m", 0, 0.1092, 0.2001], ["S", "32p", 0.1943, 0.1098, 0.3997]], "relaxed_in": "r²SCAN", "starting_structure": "a measured one from the Crystallography Open Database"}, "values": {"magnetic_order": "ferromagnetic", "kind_of_order_is_decided_in_this_method": false, "net_moment_μB_per_formula_unit": 2.0, "magnetisation_T": 0.076, "site_moments_μB": {"U": 1.84}, "with_spin_orbit": {"sizes_of_spin_moments_μB": {"U": 1.72}, "net_spin_moment_μB_per_formula_unit": 1.89}, "without_it_on_the_same_k_points": {"sizes_of_spin_moments_μB": {"U": 1.84}, "net_spin_moment_μB_per_formula_unit": 2.0}, "list_of_orders": [{"order": "spins opposed in none of the U–U pairs at 5.67 Å and all at 7.83 Å", "energy_meV_per_magnetic_atom": 0.0}, {"order": "parallel spins", "energy_meV_per_magnetic_atom": 0}, {"order": "spins opposed in 1/3 of the U–U pairs at 5.67 Å and all at 7.83 Å", "energy_meV_per_magnetic_atom": 0.0}, {"order": "spins opposed in 1/3 of the U–U pairs at 5.67 Å and none at 7.83 Å", "energy_meV_per_magnetic_atom": 0.0}, {"order": "spins opposed in all of the U–U pairs at 5.67 Å and none at 7.83 Å", "energy_meV_per_magnetic_atom": 0.8}]}, "ground_state": {"method": "r²SCAN", "program": "dft", "energy_above_hull_meV_per_atom": 0}, "notes_on_the_results": {"notes": ["A run with spin–orbit coupling can settle in several states, so it was started both afresh and from the saved density of a run without the coupling. The start from the density gives the values with the coupling, since it ended 91 meV per uranium atom below the fresh start, which had a gap of 0.09 eV. These starts can't rule out a still lower state. Each run that read the density was on the DFT code, and its time includes a repeat of the run that saved it.", "By their coarse meshes of k-points, the list's energies can be several meV off.", "The lowest orders that were compared lie within 1 meV per magnetic atom of each other, so in this method the crystal would order only below about 10 K, if at all, unless other pairs of spins couple more strongly.", "The magnetic order is undecided, since the lowest states are too close to rank with confidence. One of them has opposed spins and no net moment, and the values are for another.", "This is the lowest state found from 11 collinear starts. The list's distances and energies, per U, are from rougher runs with fewer k-points, on the structure relaxed from parallel spins. With the full k-points, and relaxed only where that promised a gain, the best other state lies within 0.1 meV per U of it. The gap depends on the order: in r²SCAN and on the same k-points, another state, with opposed spins and no net moment, has a gap that is 0.06 eV wider. In the rougher runs, an opposed order at +0.9 meV per U has a gap in r²SCAN that is 0.27 eV wider than parallel spins'. The list leaves out further states, from +0.5 up."]}}